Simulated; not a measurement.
{"formula": "RbLiTeI6", "space_group": "P312", "property": "relaxed structure and formation energy", "method": {"name": "r²SCAN+rVV10", "program": "our DFT code"}, "notes": ["The values with spin–orbit coupling rest on a further run, with no atom moved. All the others leave it out. In our tests on six compounds, our DFT code and VASP differed by 0.01 eV per atom on average in the coupling's effect on the formation energy.", "The hull is built from a list of measured and predicted phases of these elements, in the same method. Most of those were relaxed by a learned potential and then loosely by DFT, which in a few left the potential's cell as it was.", "Our list of phases has no other structure of this formula, so none was compared.", "The gap of a halide in r²SCAN+rVV10 is typically 25 to 35% too narrow, by our tests.", "With spin–orbit coupling a gap in r²SCAN+rVV10 is usually too narrow, so it needn't be nearer the real one than the gap without."], "values": {"formation_energy_eV_per_atom": -0.727, "energy_above_hull_meV_per_atom": 67, "cohesive_energy_eV_per_atom": 2.25, "band_gap_eV": 2.11, "gap_is_direct": false, "least_direct_gap_eV": 2.13, "density_g_per_cm3": 4.17, "volume_Å3_per_atom": 43.42, "magnetic_order": "none", "formation_energy_with_spin_orbit_eV_per_atom": -0.716, "band_gap_with_spin_orbit_eV": 1.69, "least_direct_gap_with_spin_orbit_eV": 1.71, "dimensions_of_bonding": 3, "is_polar": false, "nearest_neighbours_Å": {"Li–I": 2.95, "Te–I": 2.96, "Rb–I": 3.57}, "neighbours": {"Rb": "6 I at 3.57 Å [RbI₆ octahedron, angles 87 to 94°]", "Li": "6 I at 2.95 Å [LiI₆ octahedron, angles 84 to 98°]", "Te": "6 I at 2.96 Å [TeI₆ octahedron, angles 84 to 98°]", "I": "1 Li at 2.95 Å, 1 Te at 2.96 Å and 1 Rb at 3.57 Å"}, "lowest_mixture_of_other_formulas": [{"formula": "Li2TeI6", "space_group": "P-31c", "share_of_atoms": 0.5, "formation_energy_eV_per_atom": -0.702, "structure_is_by_analogy": true}, {"formula": "Rb2TeI6", "space_group": "P4/mnc", "share_of_atoms": 0.5, "formation_energy_eV_per_atom": -0.886, "structure_is_from": "the Materials Project"}], "energy_above_that_mixture_meV_per_atom": 67}, "structure": {"cell": {"a": 7.612, "c": 7.787}, "sites": [["Rb", "1a", 0, 0, 0], ["Li", "1d", "1/3", "2/3", 0.5], ["Te", "1f", "2/3", "1/3", 0.5], ["I", "6l", 0.371, -0.0013, 0.7202]], "relaxed_in": "r²SCAN+rVV10", "before_relaxation": {"source": "a calculated one from the Alexandria database", "space_group": "P312", "cell": {"a": 7.726, "c": 8.243}, "sites": [["Rb", "1a", 0, 0, 0], ["Li", "1d", "1/3", "2/3", 0.5], ["Te", "1f", "2/3", "1/3", 0.5], ["I", "6l", 0.3722, 0.0003, 0.709]]}}, "notes_on_the_results": {"notes": ["DFT reaches this structure both by itself and after a learned potential has taken the relaxation's first steps. No distortion of lower symmetry was looked for, except any that an order of spins or orbitals brings, so the crystal may be unstable against one.", "Through its 6 I, Li shares edges with 3 Te. Through its 6 I, Te shares edges with 3 Li. That count leaves out Rb.", "The formation energy is relative to bcc Rb, bcc Li, trigonal Te and solid I₂.", "No moments survive from a start with parallel spins.", "The band gap is indirect, from a point near k = (0.36, 0.29, 0.39) to a point near k = (0.32, 0.31, 0.23). At their nearest, the two edges' k-points lie 0.13 Å⁻¹ apart. The least direct gap lies at a point near k = (0.29, 0.29, 0.26). Here k is in the reciprocal axes of the conventional cell."], "on_the_method": {"known_error": "On compounds with a large volume per atom in our tests, it missed measured formation enthalpies by 0.06 eV per atom and volumes by 1.7% on average. Its competing phases and elements may have used any of our builds. Put on one zero, their energies agreed within 0.13 meV per atom in nine of ten, but about one magnetic run in fifty ended in another state."}}, "run_times": {"relaxation_and_ground_state": ["The learned potential PET-MAD, first guess at the structure, which DFT may not use (9 atoms): 10 s on 4 vCPUs (AMD EPYC).", "Our DFT code, r²SCAN+rVV10 single point, 3 runs (9 atoms, 3×3×3 k-mesh): from 16 s to 27 s (spin-polarised) on 4 vCPUs (Intel Xeon), summing to 63 s.", "Our DFT code, r²SCAN+rVV10 relaxation, 4 runs (9 atoms, 3×3×3 k-mesh): from 16 s (2 steps) to 42 s (7 steps) on 4 vCPUs (Intel Xeon), summing to 1.9 min.", "Our DFT code, r²SCAN+rVV10 relaxation (9 atoms, 5×5×5 k-mesh, 2 steps): 14 s on 16 vCPUs (Intel Xeon).", "Our DFT code, r²SCAN+rVV10 single point with band energies, 3 runs (9 atoms, 3×3×3 k-mesh): from 21 s (bands at 24 k-points) to 24 s (bands at 40 k-points) on 4 vCPUs (Intel Xeon), summing to 67 s.", "Our DFT code, r²SCAN+rVV10+SOC single point with band energies, 2 runs (9 atoms, 3×3×3 k-mesh): 19 s (bands at 12 k-points) and 34 s (with a search for the band edges over many further k-points) on 16 vCPUs (Intel Xeon).", "Together these used 35 vCPU-minutes."]}}